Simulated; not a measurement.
{"formula": "NaLiHfBr6", "space_group": "P-31c", "property": "electric field gradients and quadrupole couplings", "method": {"name": "r²SCAN+rVV10", "program": "dft", "known_error": "In our tests on 74 crystals, 83 quadrupole couplings of various elements lay typically 10% from the measured ones, and within 25% four times in five, though small ones can be far off."}, "notes": ["The gradients are for atoms at rest. Vzz is the tensor's principal value of largest size. A coupling is the size of eQVzz/h, for the isotope's tabulated quadrupole moment Q (Stone, IAEA, INDC(NDS)-0833, 2021).", "Spin–orbit coupling is left out, which can move the gradients at and beside Hf. In our tests it moved some heavy elements' by next to nothing, and Bi's in Bi₂Se₃ by over half.", "The remaining notes are on the crystal's structure and ground state.", "The gap of a halide in r²SCAN+rVV10 is typically 25 to 35% too narrow, by our tests.", "With spin–orbit coupling a gap in r²SCAN+rVV10 is usually too narrow, so it needn't be nearer the real one than the gap without."], "structure": {"cell": {"a": 6.779, "c": 12.695}, "sites": [["Na", "2b", 0, 0, 0], ["Li", "2c", "1/3", "2/3", 0.25], ["Hf", "2d", "2/3", "1/3", 0.25], ["Br", "12i", 0.0102, 0.3609, 0.6315]], "relaxed_in": "r²SCAN+rVV10", "starting_structure": "a calculated one from the Alexandria database"}, "values": {"sites": {"Na": {"Vzz_1e21_V_per_m2": -0.082, "asymmetry": 0.0, "isotope": "23Na", "quadrupole_coupling_size_MHz": 0.206, "highest_NQR_line_MHz": 0.103}, "Li": {"Vzz_1e21_V_per_m2": 0.0}, "Hf": {"Vzz_1e21_V_per_m2": -0.42, "asymmetry": 0.0, "isotope": "177Hf", "quadrupole_coupling_size_MHz": 34.0, "highest_NQR_line_MHz": 7.28}, "Br": {"Vzz_1e21_V_per_m2": 15.1, "asymmetry": 0.5, "Vzz_axis": "towards a neighbouring Hf", "isotope": "79Br", "quadrupole_coupling_size_MHz": 113, "highest_NQR_line_MHz": 58.7}}}, "ground_state": {"method": "r²SCAN+rVV10", "program": "dft", "energy_above_hull_meV_per_atom": 8, "magnetic_order": "none"}, "notes_on_the_results": {"notes": ["By Löwdin's projections, Br's p orbital along the axis of Vzz holds 1.73 electrons, and the two across it 1.87 each on average. These counts move charge from anions to cations, so they compare only between sites with like neighbours, and to about 0.03 electron. In our tests an imbalance of under 0.2 electron followed the gradient poorly.", "At Li, Vzz is under 0.005 in size, and is counted as zero."]}, "run_times": {"this_property": ["r²SCAN+rVV10 single point with electric field gradients (18 atoms, 75 k-points): 30 s on 4 vCPUs (Intel Xeon).", "r²SCAN+rVV10 single point (18 atoms, 75 k-points): 66 s on 4 vCPUs (Intel Xeon).", "Together these used 6.4 vCPU-minutes."]}}